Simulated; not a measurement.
{"formula": "KLiY2Se4", "space_group": "Cmcm", "property": "effective masses", "method": {"name": "r²SCAN+rVV10 without spin–orbit coupling or phonons, as the bare bands' conductivity masses, averaged over each edge's carriers at 300 K", "program": "The DFT code and BoltzTraP2 26.3.1", "known_error": "In our tests against HSE06 with spin–orbit coupling, r²SCAN's mean masses were 8% off for the electrons of 12 semiconductors and 13% off for the holes of nine, which were mostly too light."}, "notes": ["A carrier's mass is the harmonic mean over directions.", "The distance to the next band is the least at one k-point, among the states within 0.1 eV of the edge.", "Coordinates of k are in the reciprocal axes of the conventional cell.", "The remaining notes are on the crystal's structure and ground state.", "The gap in r²SCAN+rVV10 is typically 20 to 30% too narrow, by our tests."], "values": {"electron_mass_mₑ": 0.55, "electron_masses_by_direction_mₑ": {"along a": 0.28, "along b": 0.74, "along c": 2.1}, "electron_density_of_states_mass_mₑ": 0.73, "effective_density_of_conduction_states_at_300_K_per_cm3": 1.6e+19, "conduction_bottom_at": "zone-boundary point k = (0, 1, 0)", "distance_to_the_next_conduction_band_eV": 0.0, "hole_mass_mₑ": 0.98, "hole_masses_by_direction_mₑ": {"along c": 0.51, "along a": 1.8, "along b": 1.9}, "hole_density_of_states_mass_mₑ": 1.5, "effective_density_of_valence_states_at_300_K_per_cm3": 4.6e+19, "valence_top_at": "Γ", "distance_to_the_next_valence_band_eV": 0.0}, "structure": {"cell": {"a": 4.156, "b": 13.786, "c": 14.434}, "sites": [["K", "4c", 0, 0.11, 0.25], ["Li", "4c", 0, 0.8356, 0.25], ["Y", "8f", 0, 0.3658, 0.0624], ["Se", "4a", 0, 0, 0], ["Se", "4c", 0, 0.4314, 0.25], ["Se", "8f", 0, 0.2662, 0.6099]], "relaxed_in": "r²SCAN+rVV10", "starting_structure": "a calculated one from the Alexandria database"}, "ground_state": {"method": "r²SCAN+rVV10", "program": "dft", "energy_above_hull_meV_per_atom": 26, "magnetic_order": "none"}, "run_times": {"this_property": ["r²SCAN+rVV10 single point with band energies, 6 runs (16 atoms, 24 k-points): from 5 s (bands at 40 k-points) to 48 s (bands at 320 k-points) on 16 vCPUs, summing to 2.8 min.", "BoltzTraP2, band interpolation and Boltzmann transport (16 atoms, 7 bands, 663 irreducible k-points): 21 s on 4 vCPUs (Intel Xeon).", "Together these used 45 vCPU-minutes."]}}